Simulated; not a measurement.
{"material": "amorphous Mg₀.₈Zn₀.₂O₀.₇₃N₀.₁₈ on GaN", "family": "amorphous insulators on GaN and silicon carbide", "design": {"channel": "GaN", "host": "Mg", "guest": "Zn", "share": 0.2, "nitrogen": 0.2}, "what": "band alignment of amorphous Mg₀.₈Zn₀.₂O₀.₇₃N₀.₁₈ on GaN(0001)", "method": "The line-up is the mean of 10 stacks in r²SCAN, and the insulator's edges are the median of 6 vibrating cells in dielectric-dependent PBE0. All were quenched with the learned potential PET-MAD. The channel's edges are HSE06's, with spin–orbit coupling. The code is our DFT code, but for the channel's lattice and spin–orbit shift and the permittivity, which are VASP's. The interfaces are abrupt, with no interlayer. A stack has a gap if r²SCAN gives it over 0.3 eV at its one k-point. The others are averaged in, and the barriers are unsound if they are the majority. The optical permittivity is from r²SCAN in VASP.", "check_against_measurements": {"summary": "Barriers for holes were compared with 18 photoemission values from three groups, mostly of simple oxides on GaN. A change of insulator within one group's values was 0.63 eV off, against 1.03 eV for predicting no change, but among the metal oxides alone it was hardly better than predicting no change. Barriers for electrons failed the same check (1.6 eV off, no better than no change), and oxynitrides, the interface's own dipole and the other properties are unchecked.", "properties": {"barrier for holes": {"bar": "missed, with an error in a change of 0.63 eV, where 0.5 was allowed and predicting no change gives 1.03", "least_change_taken_as_resolved": "0.65 eV"}}, "failed": {"barrier for electrons": "an error in a change of 1.63 eV, against a bar of 0.50 and 1.60 for predicting no change"}}, "caveats": ["The hybrid's gaps of these glasses can miss those of real films by about 2 eV either way. Silica's is 9.9 eV against a measured 8.9 (Afanas'ev and Stesmans, 2000), and MgO's barriers on GaN are 2.3 eV for holes and 0.1 for electrons, against a measured 1.2 and 2.8 (Supardan and colleagues, 2019)."], "why_null": "On GaN, this method put the conduction edge about 3 eV too low for MgO, and 1.5 eV too high for an oxide of Al and Ti, so it gives no barrier for electrons for insulators like those.", "caution": "Some of these results are doubtful; see the notes after them.", "against_photoemission": "This very pair wasn't compared. In the check's MgO on GaN, the insulator's conduction edge over the channel's valence edge is 2.91 eV below one group's measured value, and the barrier for holes is 1.12 eV above one group's measured value. Nitrogen moves the valence edge, and this design may miss by another amount.", "percent_of_stacks_with_a_gap": 100.0, "channel_gap_ev": 3.154, "values": {"electron_barrier_ev": null, "hole_barrier_ev": 0.576, "insulator_gap_ev": 3.351, "density_g_cm3": 3.312, "optical_permittivity": 3.636}, "standard_errors_of_sampling": {"electron_barrier_ev": null, "hole_barrier_ev": 0.139, "insulator_gap_ev": 0.099, "density_g_cm3": 0.026, "optical_permittivity": 0.015}, "definitions": "The barrier for holes is the channel's valence edge less the insulator's, and that for electrons is the insulator's conduction edge less the channel's. By our own rule, the glass's valence edge passes over one filled level for every 20 anions, which in oxides usually puts it 0.2 to 0.7 eV under the highest, and with nitrogen can put it further. Its conduction edge passes over up to as many empty levels that are spread over fewer than ten atoms.", "notes_on_the_results": {"known_limit": "Against 12 measured cases on GaN and SiC, ten of this method's conduction edges were within about 0.8 eV, as often high as low. MgO's was about 3 eV too low, and that of an oxide of Al and Ti 1.5 eV too high. So a change in the barrier for electrons between insulators was no better than predicting none. "}, "run_times": ["r²SCAN and HSE06 on the channel's crystal in our DFT code (4 atoms): 11 s on 16 vCPUs (Intel Xeon).", "melt, quench and vibrations of the glass with PET-MAD, 6 runs (143 atoms): 3,394 to 4,141 s each on 4 vCPUs (AMD EPYC).", "r²SCAN relaxation of the glass in our DFT code, 6 runs (143 atoms): 198 to 308 s each on 16 vCPUs (AMD EPYC, Intel Xeon).", "levels of the glass in our DFT code, once with HSE06 and twice with dielectric-dependent PBE0, 6 runs (143 atoms): 400 to 1,102 s each on 16 vCPUs (AMD EPYC, Intel Xeon).", "melt and quench of the insulator on the channel with PET-MAD, 10 runs (327 atoms): 713 to 2,535 s each on 16 vCPUs (AMD EPYC, Intel Xeon).", "r²SCAN relaxation of the stack in our DFT code, 10 runs (417 atoms): 331 to 1,284 s each on 16 vCPUs (AMD EPYC, Intel Xeon)."]}